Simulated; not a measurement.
{"series": "O K edges: added H atoms in amorphous In–Ga–Zn oxide (In:Ga:Zn = 3:2:1)", "what_changes": "the site", "about": "These values are gathered from the members' own records, and the series may have further members that aren't given here. A pair of members is compared in the methods that have both. The methods disagree on it if two put it in opposite orders, each by more than any stated margin, and it's otherwise too close to tell if one is within that margin. Signs are counted likewise. A percentage is null where the mean size is within the margin. Agreement between methods doesn't show that they're right.", "quantities": [{"quantity": "the edge of a hydroxyl's O at charge +1, in eV", "methods_and_checks": ["Plane-wave PAW DFT in VASP 6.6.1, with the potentials In_d, Ga_d_GW, Zn, O and H, at 450 eV, in a periodic amorphous cell of about 72 metal atoms, made self-consistent at the one k-point (¼, ¼, ¼). Each run begins with a rough one in PBEsol, which in a charged cell gives a BRMIX warning, as it starts from neutral atoms. Every run is a single point at a structure that r²SCAN relaxed in our DFT code, in a cell that a learned potential had quenched. A defect's structure is a minimum from a search about one site. It needn't be the lowest there, nor its charge the stable one. The cell has one defect for about 100 O, and a uniform background cancels any charge. Its O are matched to the perfect film's by the least movement, which also names any vacant site, and a distance from the defect is from the nearest of that site and its H. The O K edge is the absorption of X-rays by one O's 1s electron, in the dipole approximation, as the mean of three polarisations. The cell is made self-consistent, without spin, with a whole 1s electron or half of one taken from that O and from the cell, in the meta-GGA r²SCAN or LAK. With that density held, the empty levels are found at four special k-points. A line's energy is its level, plus the cost in total energy of the whole hole in the same functional, plus one constant for each method, which puts crystalline ZnO's highest peak at 537.6 eV, the median of seven published spectra, which span 1.1 eV. Lines are Gaussians, 1 eV wide at half height, and there are no vibrations or excitations of a second electron. Everything is for 528 to 548 eV. The edge is where the cross-section first reaches 0.25 Mb, the mean energy is weighted by it, and a peak is a maximum that stands out by 3% of the highest. An initial-state shift is the depth of r²SCAN's 1s level with no hole, less the mean in the perfect cell. For that, the levels of the half of the atoms that lie furthest from the defect are aligned with the perfect cell's. The O is the hydroxyl's, or at a vacancy the one within 4 Å whose level the vacancy changes most, up or down. It's compared with the O at the same site of the perfect film. A film's spectrum would be the mean over all its O. The initial-state shifts aren't corrected for the charged defect's periodic images or background. In, Ga and Zn count as bonded to O within 2.65, 2.35 and 2.5 Å, and to H within 2.45, 2.2 and 2.25, and H to O within 1.3. At three sites in r²SCAN with a whole hole, a 3×3×3 mesh in place of the four k-points changed the cross-section by 1% on average, and moved the edge and peaks by at most 0.1 eV, though a faint peak can come or go. No larger cell was tried, and no second code has repeated a spectrum. Six measured peaks of crystalline β-Ga₂O₃, In₂O₃ and Mg(OH)₂ were compared with our nearest ones. On the scale that we had fixed beforehand, from the highest peaks of ZnO and MgO, r²SCAN's with a whole hole were 1.0 eV off on average, or 30% of the peaks' spacing, which misses our bar of 15%. That matched different peaks of MgO, so after seeing the spectra we set the scale here on ZnO alone. On it the miss is 0.5 eV (15%) with a whole hole in either functional, which is no fresh test. Half a hole does as well on the oxides, but gives no separate first peak in the hydroxide. The heights weren't checked, and we found no measured spectrum of a film like these or of a defect."], "members": [{"member": "cell 1, site 154, O 120 (In2Zn)", "r²SCAN, whole hole": 533.25, "r²SCAN, half a hole": 533.26, "LAK, whole hole": 533.3}, {"member": "cell 1, site 157, O 73 (InGa)", "note": "Its form leaves a lasting rearrangement of the film.", "r²SCAN, whole hole": 533.31, "r²SCAN, half a hole": 533.36, "LAK, whole hole": 533.37}, {"member": "cell 1, site 159, O 152 (In2Zn)", "r²SCAN, whole hole": 533.36, "r²SCAN, half a hole": 533.35, "LAK, whole hole": 533.47}, {"member": "cell 1, site 94, O 94 (In2)", "r²SCAN, whole hole": 533.41, "r²SCAN, half a hole": 533.58, "LAK, whole hole": 533.51}, {"member": "cell 2, site 109, O 127 (In2Ga)", "r²SCAN, whole hole": 532.99, "r²SCAN, half a hole": 532.86, "LAK, whole hole": 533.08}, {"member": "cell 2, site 113, O 147 (In2)", "note": "Its form leaves a lasting rearrangement of the film.", "r²SCAN, whole hole": 533.03, "r²SCAN, half a hole": 533.04, "LAK, whole hole": 533.15}, {"member": "cell 2, site 170, O 130 (InGa)", "r²SCAN, whole hole": 533.95, "r²SCAN, half a hole": 534.26, "LAK, whole hole": 533.93}, {"member": "cell 2, site 82, O 72 (GaZn)", "r²SCAN, whole hole": 533.62, "r²SCAN, half a hole": 534.17, "LAK, whole hole": 533.43}, {"member": "cell 3, site 118, O 169 (InGa)", "note": "Its form leaves a lasting rearrangement of the film.", "r²SCAN, whole hole": 533.51, "r²SCAN, half a hole": 533.61, "LAK, whole hole": 533.59}, {"member": "cell 3, site 121, O 101 (In2Ga)", "r²SCAN, whole hole": 533.58, "r²SCAN, half a hole": 533.77, "LAK, whole hole": 533.49}, {"member": "cell 3, site 129, O 91 (GaZn2)", "r²SCAN, whole hole": 533.67, "r²SCAN, half a hole": 533.65, "LAK, whole hole": 533.73}, {"member": "cell 3, site 141, O 149 (In2Ga)", "r²SCAN, whole hole": 533.79, "r²SCAN, half a hole": 533.73, "LAK, whole hole": 533.89}, {"member": "cell 4, site 122, O 80 (In2Ga)", "r²SCAN, whole hole": 534.13, "r²SCAN, half a hole": 534.09, "LAK, whole hole": 534.24}, {"member": "cell 4, site 166, O 134 (In2Ga)", "r²SCAN, whole hole": 533.93, "r²SCAN, half a hole": 533.86, "LAK, whole hole": 534.03}, {"member": "cell 4, site 167, O 121 (Zn2)", "r²SCAN, whole hole": 533.46, "r²SCAN, half a hole": 533.86, "LAK, whole hole": 533.42}, {"member": "cell 4, site 78, O 98 (InZn)"}, {"member": "cell 5, site 109, O 124 (In2)", "r²SCAN, whole hole": 532.47, "r²SCAN, half a hole": 532.4, "LAK, whole hole": 532.5}, {"member": "cell 5, site 110, O 145 (InGaZn)", "r²SCAN, whole hole": 533.68, "r²SCAN, half a hole": 533.71, "LAK, whole hole": 533.74}, {"member": "cell 5, site 117, O 85 (In2)", "note": "Its form lies over another that a wider search found at its site.", "r²SCAN, whole hole": 533.48, "r²SCAN, half a hole": 533.52, "LAK, whole hole": 533.61}, {"member": "cell 5, site 73, O 146 (In2Ga)", "r²SCAN, whole hole": 533.83, "r²SCAN, half a hole": 533.98, "LAK, whole hole": 533.82}, {"member": "cell 6, site 108, O 153 (In2Zn)", "r²SCAN, whole hole": 532.94, "r²SCAN, half a hole": 532.81}, {"member": "cell 6, site 118, O 92 (In2Zn)", "r²SCAN, whole hole": 533.21, "r²SCAN, half a hole": 533.28, "LAK, whole hole": 533.2}, {"member": "cell 6, site 150, O 106 (InGa)", "r²SCAN, whole hole": 533.46, "r²SCAN, half a hole": 533.5, "LAK, whole hole": 533.54}, {"member": "cell 6, site 85, O 131 (In3Zn)", "r²SCAN, whole hole": 533.46, "r²SCAN, half a hole": 533.48, "LAK, whole hole": 533.56}, {"member": "cell 7, site 111, O 111 (In2Ga)", "r²SCAN, whole hole": 533.21, "r²SCAN, half a hole": 533.13, "LAK, whole hole": 533.28}, {"member": "cell 7, site 76, O 99 (InGa)", "note": "Its form leaves a lasting rearrangement of the film.", "r²SCAN, whole hole": 533.68, "r²SCAN, half a hole": 533.85, "LAK, whole hole": 533.71}, {"member": "cell 7, site 78, O 140 (InZn2)", "r²SCAN, whole hole": 533.74, "r²SCAN, half a hole": 533.91, "LAK, whole hole": 533.79}, {"member": "cell 7, site 80, O 91 (In2Ga)", "r²SCAN, whole hole": 533.61, "r²SCAN, half a hole": 533.63, "LAK, whole hole": 533.68}, {"member": "cell 8, site 107, O 154 (GaZn)", "r²SCAN, whole hole": 533.84, "r²SCAN, half a hole": 534.37, "LAK, whole hole": 533.79}, {"member": "cell 8, site 126, O 159 (In4)", "r²SCAN, whole hole": 533.46, "r²SCAN, half a hole": 533.43, "LAK, whole hole": 533.54}, {"member": "cell 8, site 129, O 109 (GaZn)", "r²SCAN, whole hole": 533.67, "r²SCAN, half a hole": 533.63, "LAK, whole hole": 533.74}, {"member": "cell 8, site 85, O 153 (In3)", "r²SCAN, whole hole": 533.27, "r²SCAN, half a hole": 533.23, "LAK, whole hole": 533.3}]}, {"quantity": "the mean energy of a hydroxyl's O at charge +1, in eV", "methods_and_checks": ["Plane-wave PAW DFT in VASP 6.6.1, with the potentials In_d, Ga_d_GW, Zn, O and H, at 450 eV, in a periodic amorphous cell of about 72 metal atoms, made self-consistent at the one k-point (¼, ¼, ¼). Each run begins with a rough one in PBEsol, which in a charged cell gives a BRMIX warning, as it starts from neutral atoms. Every run is a single point at a structure that r²SCAN relaxed in our DFT code, in a cell that a learned potential had quenched. A defect's structure is a minimum from a search about one site. It needn't be the lowest there, nor its charge the stable one. The cell has one defect for about 100 O, and a uniform background cancels any charge. Its O are matched to the perfect film's by the least movement, which also names any vacant site, and a distance from the defect is from the nearest of that site and its H. The O K edge is the absorption of X-rays by one O's 1s electron, in the dipole approximation, as the mean of three polarisations. The cell is made self-consistent, without spin, with a whole 1s electron or half of one taken from that O and from the cell, in the meta-GGA r²SCAN or LAK. With that density held, the empty levels are found at four special k-points. A line's energy is its level, plus the cost in total energy of the whole hole in the same functional, plus one constant for each method, which puts crystalline ZnO's highest peak at 537.6 eV, the median of seven published spectra, which span 1.1 eV. Lines are Gaussians, 1 eV wide at half height, and there are no vibrations or excitations of a second electron. Everything is for 528 to 548 eV. The edge is where the cross-section first reaches 0.25 Mb, the mean energy is weighted by it, and a peak is a maximum that stands out by 3% of the highest. An initial-state shift is the depth of r²SCAN's 1s level with no hole, less the mean in the perfect cell. For that, the levels of the half of the atoms that lie furthest from the defect are aligned with the perfect cell's. The O is the hydroxyl's, or at a vacancy the one within 4 Å whose level the vacancy changes most, up or down. It's compared with the O at the same site of the perfect film. A film's spectrum would be the mean over all its O. The initial-state shifts aren't corrected for the charged defect's periodic images or background. In, Ga and Zn count as bonded to O within 2.65, 2.35 and 2.5 Å, and to H within 2.45, 2.2 and 2.25, and H to O within 1.3. At three sites in r²SCAN with a whole hole, a 3×3×3 mesh in place of the four k-points changed the cross-section by 1% on average, and moved the edge and peaks by at most 0.1 eV, though a faint peak can come or go. No larger cell was tried, and no second code has repeated a spectrum. Six measured peaks of crystalline β-Ga₂O₃, In₂O₃ and Mg(OH)₂ were compared with our nearest ones. On the scale that we had fixed beforehand, from the highest peaks of ZnO and MgO, r²SCAN's with a whole hole were 1.0 eV off on average, or 30% of the peaks' spacing, which misses our bar of 15%. That matched different peaks of MgO, so after seeing the spectra we set the scale here on ZnO alone. On it the miss is 0.5 eV (15%) with a whole hole in either functional, which is no fresh test. Half a hole does as well on the oxides, but gives no separate first peak in the hydroxide. The heights weren't checked, and we found no measured spectrum of a film like these or of a defect."], "members": [{"member": "cell 1, site 154, O 120 (In2Zn)", "r²SCAN, whole hole": 539.24, "r²SCAN, half a hole": 539.96, "LAK, whole hole": 539.23}, {"member": "cell 1, site 157, O 73 (InGa)", "note": "Its form leaves a lasting rearrangement of the film.", "r²SCAN, half a hole": 540.4, "LAK, whole hole": 539.74}, {"member": "cell 1, site 159, O 152 (In2Zn)", "r²SCAN, whole hole": 539.07, "r²SCAN, half a hole": 539.77, "LAK, whole hole": 539.09}, {"member": "cell 1, site 94, O 94 (In2)", "r²SCAN, whole hole": 539.23, "r²SCAN, half a hole": 539.88, "LAK, whole hole": 539.26}, {"member": "cell 2, site 109, O 127 (In2Ga)", "r²SCAN, whole hole": 539.03, "r²SCAN, half a hole": 539.72, "LAK, whole hole": 539.06}, {"member": "cell 2, site 113, O 147 (In2)", "note": "Its form leaves a lasting rearrangement of the film.", "r²SCAN, whole hole": 539.33, "r²SCAN, half a hole": 539.93, "LAK, whole hole": 539.31}, {"member": "cell 2, site 170, O 130 (InGa)", "r²SCAN, whole hole": 539.31, "r²SCAN, half a hole": 540.12, "LAK, whole hole": 539.27}, {"member": "cell 2, site 82, O 72 (GaZn)", "r²SCAN, whole hole": 538.98, "r²SCAN, half a hole": 539.8, "LAK, whole hole": 538.9}, {"member": "cell 3, site 118, O 169 (InGa)", "note": "Its form leaves a lasting rearrangement of the film.", "r²SCAN, whole hole": 539.28, "r²SCAN, half a hole": 540.04, "LAK, whole hole": 539.28}, {"member": "cell 3, site 121, O 101 (In2Ga)", "r²SCAN, whole hole": 539.26, "r²SCAN, half a hole": 539.93, "LAK, whole hole": 539.23}, {"member": "cell 3, site 129, O 91 (GaZn2)", "r²SCAN, whole hole": 539.96, "r²SCAN, half a hole": 540.67, "LAK, whole hole": 539.99}, {"member": "cell 3, site 141, O 149 (In2Ga)", "r²SCAN, whole hole": 539.97, "r²SCAN, half a hole": 540.6, "LAK, whole hole": 540.01}, {"member": "cell 4, site 122, O 80 (In2Ga)", "r²SCAN, whole hole": 539.48, "r²SCAN, half a hole": 540.24, "LAK, whole hole": 539.52}, {"member": "cell 4, site 166, O 134 (In2Ga)", "r²SCAN, whole hole": 539.56, "r²SCAN, half a hole": 540.31, "LAK, whole hole": 539.6}, {"member": "cell 4, site 167, O 121 (Zn2)", "r²SCAN, whole hole": 539.51, "r²SCAN, half a hole": 540.25, "LAK, whole hole": 539.48}, {"member": "cell 4, site 78, O 98 (InZn)"}, {"member": "cell 5, site 109, O 124 (In2)", "r²SCAN, whole hole": 539.26, "r²SCAN, half a hole": 539.8, "LAK, whole hole": 539.25}, {"member": "cell 5, site 110, O 145 (InGaZn)", "r²SCAN, whole hole": 539.59, "r²SCAN, half a hole": 540.23, "LAK, whole hole": 539.59}, {"member": "cell 5, site 117, O 85 (In2)", "note": "Its form lies over another that a wider search found at its site.", "r²SCAN, whole hole": 539.36, "r²SCAN, half a hole": 540.01, "LAK, whole hole": 539.42}, {"member": "cell 5, site 73, O 146 (In2Ga)", "r²SCAN, whole hole": 538.99, "r²SCAN, half a hole": 539.67, "LAK, whole hole": 538.96}, {"member": "cell 6, site 108, O 153 (In2Zn)", "r²SCAN, whole hole": 539.55, "r²SCAN, half a hole": 540.12, "LAK, whole hole": 539.56}, {"member": "cell 6, site 118, O 92 (In2Zn)", "r²SCAN, whole hole": 539.31, "r²SCAN, half a hole": 539.96, "LAK, whole hole": 539.29}, {"member": "cell 6, site 150, O 106 (InGa)", "r²SCAN, whole hole": 539.6, "r²SCAN, half a hole": 540.29, "LAK, whole hole": 539.63}, {"member": "cell 6, site 85, O 131 (In3Zn)", "r²SCAN, whole hole": 539.49, "r²SCAN, half a hole": 540.21, "LAK, whole hole": 539.52}, {"member": "cell 7, site 111, O 111 (In2Ga)", "r²SCAN, whole hole": 539.6, "r²SCAN, half a hole": 540.24, "LAK, whole hole": 539.6}, {"member": "cell 7, site 76, O 99 (InGa)", "note": "Its form leaves a lasting rearrangement of the film.", "r²SCAN, whole hole": 539.41, "r²SCAN, half a hole": 540.1, "LAK, whole hole": 539.39}, {"member": "cell 7, site 78, O 140 (InZn2)", "r²SCAN, whole hole": 539.38, "r²SCAN, half a hole": 540.12, "LAK, whole hole": 539.38}, {"member": "cell 7, site 80, O 91 (In2Ga)", "r²SCAN, whole hole": 539.47, "r²SCAN, half a hole": 540.22, "LAK, whole hole": 539.47}, {"member": "cell 8, site 107, O 154 (GaZn)", "r²SCAN, whole hole": 539.23, "r²SCAN, half a hole": 540.01, "LAK, whole hole": 539.17}, {"member": "cell 8, site 126, O 159 (In4)", "r²SCAN, whole hole": 539.14, "r²SCAN, half a hole": 539.79, "LAK, whole hole": 539.15}, {"member": "cell 8, site 129, O 109 (GaZn)", "r²SCAN, whole hole": 539.63, "r²SCAN, half a hole": 540.4, "LAK, whole hole": 539.64}, {"member": "cell 8, site 85, O 153 (In3)", "r²SCAN, whole hole": 539.23, "r²SCAN, half a hole": 539.85, "LAK, whole hole": 539.23}]}, {"quantity": "the change from the perfect film in the edge of a hydroxyl's O at charge +1, in eV", "methods_and_checks": ["Plane-wave PAW DFT in VASP 6.6.1, with the potentials In_d, Ga_d_GW, Zn, O and H, at 450 eV, in a periodic amorphous cell of about 72 metal atoms, made self-consistent at the one k-point (¼, ¼, ¼). Each run begins with a rough one in PBEsol, which in a charged cell gives a BRMIX warning, as it starts from neutral atoms. Every run is a single point at a structure that r²SCAN relaxed in our DFT code, in a cell that a learned potential had quenched. A defect's structure is a minimum from a search about one site. It needn't be the lowest there, nor its charge the stable one. The cell has one defect for about 100 O, and a uniform background cancels any charge. Its O are matched to the perfect film's by the least movement, which also names any vacant site, and a distance from the defect is from the nearest of that site and its H. The O K edge is the absorption of X-rays by one O's 1s electron, in the dipole approximation, as the mean of three polarisations. The cell is made self-consistent, without spin, with a whole 1s electron or half of one taken from that O and from the cell, in the meta-GGA r²SCAN or LAK. With that density held, the empty levels are found at four special k-points. A line's energy is its level, plus the cost in total energy of the whole hole in the same functional, plus one constant for each method, which puts crystalline ZnO's highest peak at 537.6 eV, the median of seven published spectra, which span 1.1 eV. Lines are Gaussians, 1 eV wide at half height, and there are no vibrations or excitations of a second electron. Everything is for 528 to 548 eV. The edge is where the cross-section first reaches 0.25 Mb, the mean energy is weighted by it, and a peak is a maximum that stands out by 3% of the highest. An initial-state shift is the depth of r²SCAN's 1s level with no hole, less the mean in the perfect cell. For that, the levels of the half of the atoms that lie furthest from the defect are aligned with the perfect cell's. The O is the hydroxyl's, or at a vacancy the one within 4 Å whose level the vacancy changes most, up or down. It's compared with the O at the same site of the perfect film. A film's spectrum would be the mean over all its O. The initial-state shifts aren't corrected for the charged defect's periodic images or background. In, Ga and Zn count as bonded to O within 2.65, 2.35 and 2.5 Å, and to H within 2.45, 2.2 and 2.25, and H to O within 1.3. At three sites in r²SCAN with a whole hole, a 3×3×3 mesh in place of the four k-points changed the cross-section by 1% on average, and moved the edge and peaks by at most 0.1 eV, though a faint peak can come or go. No larger cell was tried, and no second code has repeated a spectrum. Six measured peaks of crystalline β-Ga₂O₃, In₂O₃ and Mg(OH)₂ were compared with our nearest ones. On the scale that we had fixed beforehand, from the highest peaks of ZnO and MgO, r²SCAN's with a whole hole were 1.0 eV off on average, or 30% of the peaks' spacing, which misses our bar of 15%. That matched different peaks of MgO, so after seeing the spectra we set the scale here on ZnO alone. On it the miss is 0.5 eV (15%) with a whole hole in either functional, which is no fresh test. Half a hole does as well on the oxides, but gives no separate first peak in the hydroxide. The heights weren't checked, and we found no measured spectrum of a film like these or of a defect."], "members": [{"member": "cell 1, site 154, O 120 (In2Zn)", "r²SCAN, whole hole": 1.63, "r²SCAN, half a hole": 1.81, "LAK, whole hole": 1.78}, {"member": "cell 1, site 157, O 73 (InGa)", "note": "Its form leaves a lasting rearrangement of the film.", "r²SCAN, whole hole": 1.61, "r²SCAN, half a hole": 1.6, "LAK, whole hole": 1.73}, {"member": "cell 1, site 159, O 152 (In2Zn)", "r²SCAN, whole hole": 1.48, "r²SCAN, half a hole": 1.56, "LAK, whole hole": 1.66}, {"member": "cell 1, site 94, O 94 (In2)", "r²SCAN, whole hole": 1.89, "r²SCAN, half a hole": 2.1, "LAK, whole hole": 2.05}, {"member": "cell 2, site 109, O 127 (In2Ga)", "r²SCAN, whole hole": 1.72, "r²SCAN, half a hole": 1.78, "LAK, whole hole": 1.85}, {"member": "cell 2, site 113, O 147 (In2)", "note": "Its form leaves a lasting rearrangement of the film.", "r²SCAN, whole hole": 0.71, "r²SCAN, half a hole": 0.84, "LAK, whole hole": 0.86}, {"member": "cell 2, site 170, O 130 (InGa)", "r²SCAN, whole hole": 1.71, "r²SCAN, half a hole": 1.9, "LAK, whole hole": 1.82}, {"member": "cell 2, site 82, O 72 (GaZn)", "r²SCAN, whole hole": 2.0, "r²SCAN, half a hole": 2.38, "LAK, whole hole": 1.98}, {"member": "cell 3, site 118, O 169 (InGa)", "note": "Its form leaves a lasting rearrangement of the film.", "r²SCAN, whole hole": 1.99, "r²SCAN, half a hole": 2.29, "LAK, whole hole": 2.09}, {"member": "cell 3, site 121, O 101 (In2Ga)", "r²SCAN, whole hole": 2.05, "r²SCAN, half a hole": 2.41, "LAK, whole hole": 1.94}, {"member": "cell 3, site 129, O 91 (GaZn2)", "r²SCAN, whole hole": 1.84, "r²SCAN, half a hole": 2.03, "LAK, whole hole": 1.96}, {"member": "cell 3, site 141, O 149 (In2Ga)", "r²SCAN, whole hole": 2.15, "r²SCAN, half a hole": 2.2, "LAK, whole hole": 2.27}, {"member": "cell 4, site 122, O 80 (In2Ga)", "r²SCAN, whole hole": 2.34, "r²SCAN, half a hole": 2.31, "LAK, whole hole": 2.5}, {"member": "cell 4, site 166, O 134 (In2Ga)", "r²SCAN, whole hole": 2.01, "r²SCAN, half a hole": 1.97, "LAK, whole hole": 2.11}, {"member": "cell 4, site 167, O 121 (Zn2)", "r²SCAN, whole hole": 1.27, "r²SCAN, half a hole": 1.52, "LAK, whole hole": 1.35}, {"member": "cell 4, site 78, O 98 (InZn)"}, {"member": "cell 5, site 109, O 124 (In2)", "r²SCAN, whole hole": 1.37, "r²SCAN, half a hole": 1.42, "LAK, whole hole": 1.44}, {"member": "cell 5, site 110, O 145 (InGaZn)", "r²SCAN, whole hole": 1.9, "r²SCAN, half a hole": 2.07, "LAK, whole hole": 1.95}, {"member": "cell 5, site 117, O 85 (In2)", "note": "Its form lies over another that a wider search found at its site.", "r²SCAN, whole hole": 0.92, "r²SCAN, half a hole": 1.02, "LAK, whole hole": 1.0}, {"member": "cell 5, site 73, O 146 (In2Ga)", "r²SCAN, whole hole": 2.01, "r²SCAN, half a hole": 2.22, "LAK, whole hole": 2.02}, {"member": "cell 6, site 108, O 153 (In2Zn)", "r²SCAN, whole hole": 1.66, "r²SCAN, half a hole": 1.75, "LAK, whole hole": 1.78}, {"member": "cell 6, site 118, O 92 (In2Zn)", "r²SCAN, whole hole": 2.16, "r²SCAN, half a hole": 2.38, "LAK, whole hole": 2.27}, {"member": "cell 6, site 150, O 106 (InGa)", "r²SCAN, whole hole": 1.48, "r²SCAN, half a hole": 1.54, "LAK, whole hole": 1.62}, {"member": "cell 6, site 85, O 131 (In3Zn)", "r²SCAN, whole hole": 1.96, "r²SCAN, half a hole": 2.12, "LAK, whole hole": 2.1}, {"member": "cell 7, site 111, O 111 (In2Ga)", "r²SCAN, whole hole": 1.92, "r²SCAN, half a hole": 1.91, "LAK, whole hole": 2.03}, {"member": "cell 7, site 76, O 99 (InGa)", "note": "Its form leaves a lasting rearrangement of the film.", "r²SCAN, whole hole": 2.13, "r²SCAN, half a hole": 2.24, "LAK, whole hole": 2.26}, {"member": "cell 7, site 78, O 140 (InZn2)", "r²SCAN, whole hole": 2.11, "r²SCAN, half a hole": 2.41, "LAK, whole hole": 2.29}, {"member": "cell 7, site 80, O 91 (In2Ga)", "r²SCAN, whole hole": 2.21, "r²SCAN, half a hole": 2.4, "LAK, whole hole": 2.26}, {"member": "cell 8, site 107, O 154 (GaZn)", "r²SCAN, half a hole": 1.59, "LAK, whole hole": 1.18}, {"member": "cell 8, site 126, O 159 (In4)", "r²SCAN, whole hole": 2.06, "r²SCAN, half a hole": 2.21, "LAK, whole hole": 2.16}, {"member": "cell 8, site 129, O 109 (GaZn)", "r²SCAN, whole hole": 1.83, "r²SCAN, half a hole": 1.97, "LAK, whole hole": 1.96}, {"member": "cell 8, site 85, O 153 (In3)", "r²SCAN, whole hole": 2.02, "r²SCAN, half a hole": 2.16, "LAK, whole hole": 2.13}]}, {"quantity": "the change from the perfect film in the mean energy of a hydroxyl's O at charge +1, in eV", "methods_and_checks": ["Plane-wave PAW DFT in VASP 6.6.1, with the potentials In_d, Ga_d_GW, Zn, O and H, at 450 eV, in a periodic amorphous cell of about 72 metal atoms, made self-consistent at the one k-point (¼, ¼, ¼). Each run begins with a rough one in PBEsol, which in a charged cell gives a BRMIX warning, as it starts from neutral atoms. Every run is a single point at a structure that r²SCAN relaxed in our DFT code, in a cell that a learned potential had quenched. A defect's structure is a minimum from a search about one site. It needn't be the lowest there, nor its charge the stable one. The cell has one defect for about 100 O, and a uniform background cancels any charge. Its O are matched to the perfect film's by the least movement, which also names any vacant site, and a distance from the defect is from the nearest of that site and its H. The O K edge is the absorption of X-rays by one O's 1s electron, in the dipole approximation, as the mean of three polarisations. The cell is made self-consistent, without spin, with a whole 1s electron or half of one taken from that O and from the cell, in the meta-GGA r²SCAN or LAK. With that density held, the empty levels are found at four special k-points. A line's energy is its level, plus the cost in total energy of the whole hole in the same functional, plus one constant for each method, which puts crystalline ZnO's highest peak at 537.6 eV, the median of seven published spectra, which span 1.1 eV. Lines are Gaussians, 1 eV wide at half height, and there are no vibrations or excitations of a second electron. Everything is for 528 to 548 eV. The edge is where the cross-section first reaches 0.25 Mb, the mean energy is weighted by it, and a peak is a maximum that stands out by 3% of the highest. An initial-state shift is the depth of r²SCAN's 1s level with no hole, less the mean in the perfect cell. For that, the levels of the half of the atoms that lie furthest from the defect are aligned with the perfect cell's. The O is the hydroxyl's, or at a vacancy the one within 4 Å whose level the vacancy changes most, up or down. It's compared with the O at the same site of the perfect film. A film's spectrum would be the mean over all its O. The initial-state shifts aren't corrected for the charged defect's periodic images or background. In, Ga and Zn count as bonded to O within 2.65, 2.35 and 2.5 Å, and to H within 2.45, 2.2 and 2.25, and H to O within 1.3. At three sites in r²SCAN with a whole hole, a 3×3×3 mesh in place of the four k-points changed the cross-section by 1% on average, and moved the edge and peaks by at most 0.1 eV, though a faint peak can come or go. No larger cell was tried, and no second code has repeated a spectrum. Six measured peaks of crystalline β-Ga₂O₃, In₂O₃ and Mg(OH)₂ were compared with our nearest ones. On the scale that we had fixed beforehand, from the highest peaks of ZnO and MgO, r²SCAN's with a whole hole were 1.0 eV off on average, or 30% of the peaks' spacing, which misses our bar of 15%. That matched different peaks of MgO, so after seeing the spectra we set the scale here on ZnO alone. On it the miss is 0.5 eV (15%) with a whole hole in either functional, which is no fresh test. Half a hole does as well on the oxides, but gives no separate first peak in the hydroxide. The heights weren't checked, and we found no measured spectrum of a film like these or of a defect."], "members": [{"member": "cell 1, site 154, O 120 (In2Zn)", "r²SCAN, whole hole": 0.87, "r²SCAN, half a hole": 1.38, "LAK, whole hole": 0.86}, {"member": "cell 1, site 157, O 73 (InGa)", "note": "Its form leaves a lasting rearrangement of the film.", "r²SCAN, whole hole": 1.55, "r²SCAN, half a hole": 1.9, "LAK, whole hole": 1.58}, {"member": "cell 1, site 159, O 152 (In2Zn)", "r²SCAN, whole hole": 0.55, "r²SCAN, half a hole": 1.0, "LAK, whole hole": 0.59}, {"member": "cell 1, site 94, O 94 (In2)", "r²SCAN, whole hole": 0.62, "r²SCAN, half a hole": 1.0, "LAK, whole hole": 0.66}, {"member": "cell 2, site 109, O 127 (In2Ga)", "r²SCAN, whole hole": 0.76, "LAK, whole hole": 0.79}, {"member": "cell 2, site 113, O 147 (In2)", "note": "Its form leaves a lasting rearrangement of the film.", "r²SCAN, whole hole": 0.99, "r²SCAN, half a hole": 1.29, "LAK, whole hole": 0.98}, {"member": "cell 2, site 170, O 130 (InGa)", "r²SCAN, whole hole": 0.5, "r²SCAN, half a hole": 1.03, "LAK, whole hole": 0.49}, {"member": "cell 2, site 82, O 72 (GaZn)", "r²SCAN, whole hole": 0.73, "r²SCAN, half a hole": 1.34, "LAK, whole hole": 0.75}, {"member": "cell 3, site 118, O 169 (InGa)", "note": "Its form leaves a lasting rearrangement of the film.", "r²SCAN, whole hole": 0.9, "r²SCAN, half a hole": 1.48, "LAK, whole hole": 0.94}, {"member": "cell 3, site 121, O 101 (In2Ga)", "r²SCAN, whole hole": 0.82, "r²SCAN, half a hole": 1.26, "LAK, whole hole": 0.8}, {"member": "cell 3, site 129, O 91 (GaZn2)", "r²SCAN, whole hole": 1.22, "r²SCAN, half a hole": 1.67, "LAK, whole hole": 1.26}, {"member": "cell 3, site 141, O 149 (In2Ga)", "r²SCAN, whole hole": 1.28, "r²SCAN, half a hole": 1.73, "LAK, whole hole": 1.31}, {"member": "cell 4, site 122, O 80 (In2Ga)", "r²SCAN, whole hole": 1.09, "r²SCAN, half a hole": 1.53, "LAK, whole hole": 1.16}, {"member": "cell 4, site 166, O 134 (In2Ga)", "r²SCAN, whole hole": 1.01, "r²SCAN, half a hole": 1.4, "LAK, whole hole": 1.06}, {"member": "cell 4, site 167, O 121 (Zn2)", "r²SCAN, whole hole": 0.88, "r²SCAN, half a hole": 1.26, "LAK, whole hole": 0.92}, {"member": "cell 4, site 78, O 98 (InZn)", "r²SCAN, half a hole": 0.8, "LAK, whole hole": 0.5}, {"member": "cell 5, site 109, O 124 (In2)", "r²SCAN, whole hole": 1.32, "r²SCAN, half a hole": 1.94, "LAK, whole hole": 1.38}, {"member": "cell 5, site 110, O 145 (InGaZn)", "r²SCAN, whole hole": 0.91, "r²SCAN, half a hole": 1.26, "LAK, whole hole": 0.93}, {"member": "cell 5, site 117, O 85 (In2)", "note": "Its form lies over another that a wider search found at its site.", "r²SCAN, whole hole": 0.84, "r²SCAN, half a hole": 1.1, "LAK, whole hole": 0.85}, {"member": "cell 5, site 73, O 146 (In2Ga)", "r²SCAN, whole hole": 0.76, "r²SCAN, half a hole": 1.22, "LAK, whole hole": 0.78}, {"member": "cell 6, site 108, O 153 (In2Zn)", "r²SCAN, whole hole": 1.01, "r²SCAN, half a hole": 1.46}, {"member": "cell 6, site 118, O 92 (In2Zn)", "r²SCAN, whole hole": 0.82, "r²SCAN, half a hole": 1.32, "LAK, whole hole": 0.84}, {"member": "cell 6, site 150, O 106 (InGa)", "r²SCAN, whole hole": 1.22, "r²SCAN, half a hole": 1.64, "LAK, whole hole": 1.26}, {"member": "cell 6, site 85, O 131 (In3Zn)", "r²SCAN, whole hole": 0.91, "r²SCAN, half a hole": 1.37, "LAK, whole hole": 0.95}, {"member": "cell 7, site 111, O 111 (In2Ga)", "r²SCAN, whole hole": 0.92, "r²SCAN, half a hole": 1.32, "LAK, whole hole": 0.98}, {"member": "cell 7, site 76, O 99 (InGa)", "note": "Its form leaves a lasting rearrangement of the film.", "r²SCAN, whole hole": 1.28, "r²SCAN, half a hole": 1.83, "LAK, whole hole": 1.31}, {"member": "cell 7, site 78, O 140 (InZn2)", "r²SCAN, whole hole": 0.9, "r²SCAN, half a hole": 1.43, "LAK, whole hole": 0.94}, {"member": "cell 7, site 80, O 91 (In2Ga)", "r²SCAN, whole hole": 0.89, "r²SCAN, half a hole": 1.39, "LAK, whole hole": 0.9}, {"member": "cell 8, site 107, O 154 (GaZn)", "r²SCAN, whole hole": 0.51, "r²SCAN, half a hole": 0.82, "LAK, whole hole": 0.49}, {"member": "cell 8, site 126, O 159 (In4)", "r²SCAN, whole hole": 1.01, "r²SCAN, half a hole": 1.47, "LAK, whole hole": 1.02}, {"member": "cell 8, site 129, O 109 (GaZn)", "r²SCAN, whole hole": 1.07, "r²SCAN, half a hole": 1.58, "LAK, whole hole": 1.11}, {"member": "cell 8, site 85, O 153 (In3)", "r²SCAN, whole hole": 1.03, "r²SCAN, half a hole": 1.58}]}]}